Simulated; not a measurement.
{"reaction": "SnMe3(SiH3) → SnMe2(SiH3) + Me", "what": "Loss of Me from trimethyl(silyl)tin as a radical, in the gas", "ligands": {"Me": "methyl", "SiH3": "silyl"}, "about": "Each species is calculated as one uncharged molecule in vacuum, in its lowest form found, whatever its form in a real solid, liquid or vapour. Molecules are chosen to fill series, and some have never been made.", "series": ["Loss of Me from MMe3(SiH3) as a radical, in the gas", "Loss of X from Sn(SiH3)X3 as a radical, in the gas", "Loss of Me from SnMe3Z as a radical, in the gas"], "method": {"program": "The DFT code, in Gaussian basis sets, with all electrons and scalar relativity (X2C).", "structures": "Shapes, conformers and spins were searched with the learned potential OrbMol-v2. The lowest few of each spin were then relaxed in PBE0-D3(BJ), which also gave the harmonic vibrations. That used x2c-TZVPPall on C and H, and the energies' basis on other atoms.", "energies": "Single points on those structures, each with a search for lower electronic states, in x2c-TZVPPall (quadruple zeta from K on) with added diffuse functions, and with no counterpoise correction. Open shells are unrestricted, and so is a singlet where that lowers it. Each species has the spin that is lowest in ωB97M-V, which is the main method. ωB97M(2) is a double hybrid.", "CCSD(T)": "On restricted Hartree–Fock orbitals, in x2c-TZVPPall, plus MP2's change on going to x2c-QZVPPall with added diffuse functions. Hf to Hg instead have cc-pwCVTZ-PP and cc-pwCVQZ-PP, with core potentials. The valence is correlated, with any shells just under it, and the rest is frozen. It isn't extrapolated to a complete basis.", "thermal_terms": "An ideal gas at 1 bar, of rigid rotors with PBE0-D3(BJ)'s unscaled harmonic vibrations. The entropy of modes under about 100 cm⁻¹ is damped by Grimme's formula. Only one conformer counts, so entropies and free energies of floppy molecules are rough. All the methods share these terms, and the spin–orbit shift.", "charges_and_bond_orders": "Intrinsic charges and spin populations come from the DFT code's own form of intrinsic atomic orbitals, and bond orders are Wiberg–Mayer indices in similar orbitals.", "spin_orbit_coupling": "Its shift is that of self-consistent two-component PBE0, in a triple-zeta basis with spin–orbit core potentials on heavy atoms. A light degenerate radical has its first-order lowering instead, and a free F, Cl or Br atom has its hydride's shift plus that lowering (an atom's from the DFT code's built-in PBE atom)."}, "check_against_measurements": "On 36 measured main-group bond enthalpies (nearly all to H, halogens or alkyls, and none of them to Ga or In), ωB97M-V is off by a mean of 10 kJ/mol (3.1%), and passes the marks that were set beforehand. Its changes between like molecules are 18% off, and 40 of the 40 clear ones have the right sign. The other methods' mean errors are PBE0-D3(BJ) 4.7% on 39, r²SCAN-D4 5.4% on 39, ωB97M(2) 3.3%, CCSD(T) 3.3% on 38. Cases that the two ωB97M functionals were probably fitted to don't count for those.", "check_of_the_search": "Of 139 random reactions that were searched again, with 2.5 times the effort and other random starts, 0 of 263 species and 2 of 32 saddles came out over 4 kJ/mol lower. The largest fall in a barrier was 41 kJ/mol (13%). The reaction enthalpies moved by a mean of 0.1 kJ/mol (0.04%). That leaves out 1 whose repeat hadn't ended.", "products_less_reactants": {"enthalpy_at_298_K_kJ_per_mol": {"ωB97M-V": 285.4, "PBE0-D3(BJ)": 276.2, "r²SCAN-D4": 257.8, "ωB97M(2)": 290.2, "CCSD(T)": 285.1}, "agreement": "The 5 values agree on its sign. They span 32 kJ/mol, or 11% of ωB97M-V's.", "its_parts_kJ_per_mol": {"ωB97M-V electronic energy": 299.6, "spin–orbit shift": -0.3, "PBE0-D3(BJ) zero-point energy": -18.1, "heating to 298 K": 4.2}, "PBE0-D3(BJ)_entropy_at_298_K_J_per_mol_K": 165, "ωB97M-V_Gibbs_energy_at_1_bar_kJ_per_mol": {"298 K": 236, "500 K": 202, "700 K": 168}, "D3(BJ)_dispersion's_part_of_PBE0's_value_kJ_per_mol": 7.4}, "the_broken_bond_in_PBE0-D3(BJ)": {"ligand": "Me", "distances_Å": {"Sn–C": 2.151}, "bond_order": 0.89, "relaxed_force_constant_N_per_m": 209, "ligand's_intrinsic_charge_e": -0.28, "ligand's_Bader_charge_e": -0.38, "electronic_energy_to_part_the_unrelaxed_fragments_kJ_per_mol": 322, "their_relaxation_afterwards_kJ_per_mol": {"the rest": -1, "the ligand": -32}}, "ceilings_on_the_rate": {"method": "A rough ceiling, as no path was searched: the equilibrium constant, times the rate at which the two products would rejoin if every collision of hard spheres 5 Å across did so, and at most kT/h. A barrier to rejoining, a change of spin or the need to line up makes the real rate lower, perhaps by powers of ten. It's the forward rate alone, in the high-pressure limit, so a small molecule at a reactor's pressure can be far slower, and a surface far faster. The rates aren't checked against measurements, and an error of 10 kJ/mol changes one 8-fold at 300 °C. The methods share their entropies, whose error can be tenfold too, and isn't in the spread.", "200 °C": {"log10_of_the_rate_per_s": {"ωB97M-V": -12.8, "PBE0-D3(BJ)": -11.8, "r²SCAN-D4": -9.7, "ωB97M(2)": -13.3, "CCSD(T)": -12.8}, "spread_across_methods_in_powers_of_ten": 3.6, "in_ωB97M-V": {"set_by": "the products' parting", "ΔH_kJ_per_mol": 285, "log10_of_the_prefactor_of_exp(−ΔH/RT)_per_s": 18.7}}, "300 °C": {"log10_of_the_rate_per_s": {"ωB97M-V": -7.3, "PBE0-D3(BJ)": -6.5, "r²SCAN-D4": -4.8, "ωB97M(2)": -7.7, "CCSD(T)": -7.3}, "spread_across_methods_in_powers_of_ten": 3.0, "in_ωB97M-V": {"set_by": "the products' parting", "ΔH_kJ_per_mol": 285, "log10_of_the_prefactor_of_exp(−ΔH/RT)_per_s": 18.7}}, "400 °C": {"log10_of_the_rate_per_s": {"ωB97M-V": -3.5, "PBE0-D3(BJ)": -2.7, "r²SCAN-D4": -1.3, "ωB97M(2)": -3.8, "CCSD(T)": -3.4}, "spread_across_methods_in_powers_of_ten": 2.5, "in_ωB97M-V": {"set_by": "the products' parting", "ΔH_kJ_per_mol": 284, "log10_of_the_prefactor_of_exp(−ΔH/RT)_per_s": 18.6}}}, "species": [{"species": "SnMe3(SiH3)", "name": "trimethyl(silyl)tin", "formula": "C3H12SiSn", "spin": "singlet", "starts_relaxed": {"by the learned potential": 16, "by DFT, until clearly higher": 1}, "in_PBE0-D3(BJ)": {"bonds_to_the_centre": [{"ligand": "Me", "count": 3, "distances_Å": {"Sn–C": 2.15}, "bond_order": 0.89, "relaxed_force_constant_N_per_m": 209, "ligand's_intrinsic_charge_e": -0.28}, {"ligand": "SiH3", "count": 1, "distances_Å": {"Sn–Si": 2.573}, "bond_order": 0.94, "relaxed_force_constant_N_per_m": 133, "ligand's_intrinsic_charge_e": -0.1}], "angles_degrees": {"C–Sn–C": [109], "C–Sn–Si": [110]}, "centre's_charge_e": {"intrinsic": 0.94, "Bader": 1.28}, "dipole_moment_D": 0.91, "highest_filled_level_eV": -7.3, "orbital_gap_eV": 6.92, "zero_point_energy_kJ_per_mol": 347.1, "entropy_at_298_K_J_per_mol_K": 431, "strongest_harmonic_infrared_bands_[cm⁻¹,km/mol]": [[782, 268], [862, 197], [940, 78], [2192, 86], [2204, 187]], "atoms_Å": "Sn 0.000 0.000 0.000; C -1.984 0.387 -0.734; H -2.710 -0.244 -0.221; H -2.025 0.172 -1.802; H -2.251 1.431 -0.575; C 1.384 1.246 -1.077; H 1.316 1.033 -2.144; H 2.404 1.055 -0.744; H 1.152 2.298 -0.913; C 0.485 -2.058 -0.391; H -0.217 -2.717 0.119; H 0.432 -2.250 -1.463; H 1.494 -2.282 -0.043; Si 0.131 0.487 2.523; H -0.817 -0.370 3.288; H -0.206 1.908 2.815; H 1.500 0.229 3.049"}}, {"species": "SnMe2(SiH3)", "name": "dimethyl(silyl)tin", "formula": "C2H9SiSn", "spin": "doublet", "⟨S²⟩_in_ωB97M-V": 0.752, "starts_relaxed": {"by the learned potential": 16, "by DFT, until clearly higher": 1}, "in_PBE0-D3(BJ)": {"bonds_to_the_centre": [{"ligand": "Me", "count": 2, "distances_Å": {"Sn–C": 2.163}, "bond_order": 0.92, "relaxed_force_constant_N_per_m": 195, "ligand's_intrinsic_charge_e": -0.26}, {"ligand": "SiH3", "count": 1, "distances_Å": {"Sn–Si": 2.582}, "bond_order": 0.97, "relaxed_force_constant_N_per_m": 121, "ligand's_intrinsic_charge_e": -0.08}], "angles_degrees": {"C–Sn–C": [107], "C–Sn–Si": [111]}, "centre's_charge_e": {"intrinsic": 0.6, "Bader": 0.82}, "centre's_intrinsic_spin_population": 0.84, "dipole_moment_D": 0.92, "highest_filled_level_eV": -5.44, "orbital_gap_eV": 2.81, "zero_point_energy_kJ_per_mol": 250.9, "entropy_at_298_K_J_per_mol_K": 401, "strongest_harmonic_infrared_bands_[cm⁻¹,km/mol]": [[785, 107], [850, 292], [2179, 97], [2206, 89], [2215, 85]], "atoms_Å": "Sn 0.000 0.000 0.000; C -1.245 -1.701 0.485; H -1.569 -2.175 -0.443; H -2.122 -1.372 1.041; H -0.692 -2.424 1.083; C -1.164 1.290 -1.290; H -2.061 1.624 -0.771; H -0.578 2.157 -1.590; H -1.455 0.729 -2.181; Si 2.162 -0.767 -1.186; H 3.029 0.406 -1.478; H 2.919 -1.702 -0.312; H 1.885 -1.465 -2.474"}}, {"species": "Me", "name": "methyl radical", "formula": "CH3", "smiles": "[CH3]", "spin": "doublet", "⟨S²⟩_in_ωB97M-V": 0.753}], "run_times": ["search over shapes, conformers and spins, with the learned potential OrbMol-v2, 3 runs (4 to 17 atoms): 14 to 76 s each on 4 vCPUs (AMD EPYC).", "PBE0-D3(BJ) relaxations and vibrations, in the DFT code (17 atoms): 151 s on 8 vCPUs (AMD EPYC).", "single points in four functionals, with PBE0's charges and bond orders, in the DFT code (17 atoms): 106 s on 8 vCPUs (AMD EPYC).", "PBE0-D3(BJ) relaxations and vibrations, in the DFT code, 2 runs (4 to 13 atoms): 14 to 181 s each on 4 vCPUs (AMD EPYC, Intel Xeon).", "single points in four functionals, with PBE0's charges and bond orders, in the DFT code, 2 runs (4 to 13 atoms): 15 to 113 s each on 4 vCPUs (AMD EPYC).", "PBE0 single points without and with spin–orbit coupling, in the DFT code, 3 runs (4 to 17 atoms): 3 to 58 s each on 4 vCPUs (AMD EPYC).", "CCSD(T) in a triple-zeta basis, and MP2 in a quadruple-zeta one, in the DFT code, 2 runs (13 to 17 atoms): 134 to 161 s each on 16 vCPUs (AMD EPYC).", "CCSD(T) in a triple-zeta basis, and MP2 in a quadruple-zeta one, in the DFT code (4 atoms): 4 s on 4 vCPUs (AMD EPYC).", "PBE0-D3(BJ) single points of the two unrelaxed fragments, in the DFT code (13 atoms): 10 s on 4 vCPUs (AMD EPYC)."]}